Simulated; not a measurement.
{"formula": "Bi2O2S", "space_group": "I4/mmm", "property": "elastic stiffness", "method": {"name": "r²SCAN, from the stresses under strains of about 1% with the atoms relaxed, at 0 K", "program": "dft", "known_error": "In our tests of r²SCAN on semiconductors and insulators without moments, the bulk modulus was typically 6% from the measured one (167 crystals), and the shear modulus 4%, mostly too high (57)."}, "notes": ["The constants are the independent ones, in Voigt's notation, with x along a and y in the plane of a and b.", "The values leave out spin–orbit coupling.", "The remaining notes are on the crystal's structure and ground state.", "Without spin–orbit coupling, the gap in r²SCAN of a compound of Pb, Bi or Po can be far wider than the real one, as it is in PbTe and Bi₂Te₃.", "With spin–orbit coupling a gap in r²SCAN is usually too narrow, so it needn't be nearer the real one than the gap without."], "structure": {"cell": {"a": 3.839, "c": 12.029}, "sites": [["Bi", "4e", 0, 0, 0.356], ["O", "4d", 0, 0.5, 0.25], ["S", "2a", 0, 0, 0]], "relaxed_in": "r²SCAN", "starting_structure": "a calculated one from the Alexandria database"}, "values": {"bulk_modulus_GPa": null, "shear_modulus_GPa": null, "young_modulus_GPa": null, "poisson_ratio": null, "elastically_stable": false, "elastic_constants_GPa": {"C11": 177, "C12": 79.9, "C13": 45.0, "C33": 146, "C44": -8.3, "C66": 66.2}, "density_g_per_cm3": 9.03}, "ground_state": {"method": "r²SCAN", "program": "dft", "energy_above_hull_meV_per_atom": 0, "magnetic_order": "none"}, "notes_on_the_results": {"notes": ["The crystal is mechanically unstable, and has no moduli: the strain ε₄ lowers its energy."]}, "run_times": {"this_property": ["r²SCAN relaxation in a fixed cell for the elastic constants, 5 runs (5 atoms, 243 k-points): from 6 s (3 steps) to 15 s (4 steps) on 4 vCPUs (AMD EPYC), summing to 53 s."]}}